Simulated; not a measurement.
{"formula": "CrPSeS3", "space_group": "C2/m", "property": "one free layer's structure and bands, and the energy to peel it off the crystal", "method": {"name": "r²SCAN+rVV10, with HSE06 for the gap that is marked so", "program": "dft", "known_error": "Layers with moments or a Hubbard U are all but untested against measurement, and in our tests of r²SCAN+rVV10 on others its exfoliation energies lay within the wide scatter of measurements for three crystals and 35% under the one measurement for a fourth, the gaps of 11 monolayers were on average a fifth narrower than tunnelling spectra give on a substrate (which itself narrows them), and the ionisation energies of three dichalcogenides were within 0.15 eV of the usual values on a substrate, so that with the narrow gaps their affinities came out 0.4 to 0.6 eV too large, while wide-gap BN's ionisation energy was 1.5 eV too small. Those tests were all without HSE06."}, "notes": ["The gap is called direct or indirect in the zone of the layer's magnetic cell.", "The layer's values leave out spin–orbit coupling.", "The free layer keeps the order of spins that it has within the crystal, and no other was tried.", "The shortest contact between the crystal's layers is S–S.", "The layer was relaxed with about 14 Å of vacuum between its images, keeping its symmetry, and wasn't tested for distortions or unstable vibrations. Its cell is converged to about 0.3% by its stress, with any steps made between relaxations in fixed cells.", "The space group and the ground state are the bulk crystal's, as are the sizes of the errors in the later notes, though their warnings about the method hold for the layer too.", "The remaining notes are on the crystal's structure and ground state.", "Without a U, the gap in r²SCAN+rVV10 of a compound with moments on an open d shell can be several times too narrow.", "r²SCAN+rVV10 can choose the wrong magnetic order, or give one to a crystal that really has none."], "caution": "Some of these results are doubtful; see the notes after them.", "values": {"exfoliation_energy_meV_per_Å2": 16.6, "exfoliation_energy_meV_per_atom": 57, "layer_band_gap_eV": 1.62, "layer_gap_is_direct": true, "layer_valence_top_at": "Γ", "layer_conduction_bottom_at": "Γ", "layer_band_gap_hse06_eV": 2.44, "layer_ionisation_energy_eV": 6.27, "layer_electron_affinity_eV": 4.65, "layer_magnetic_order": "antiferromagnetic", "layer_thickness_between_outermost_nuclei_Å": 3.68, "layer_strain_when_freed_percent": {"least": -0.5, "greatest": 0.0}, "layer_spacing_in_the_crystal_Å": 6.18, "shortest_contact_between_layers_Å": 3.65}, "structure": {"free_layer": {"layer_group_in_its_standard_setting": "c2/m11", "cell": {"a": 7.352, "b": 11.202, "gamma": 90.0}, "columns": ["element", "x", "y", "height_Å", "moment_within_its_sphere_μB"], "atoms": [["Cr", 0.2411, 0.0, 0.0, 2.73], ["Cr", 0.2589, 0.5, 0.0, -2.73], ["Cr", 0.7411, 0.5, 0.0, -2.73], ["Cr", 0.7589, 0.0, 0.0, 2.73], ["P", 0.0, 0.1988, -1.026, 0.01], ["P", 0.5, 0.6988, -1.026, -0.01], ["P", 0.0, 0.8012, 1.026, 0.01], ["P", 0.5, 0.3012, 1.026, -0.01], ["Se", 0.0, 0.3987, -1.291, 0.06], ["Se", 0.5, 0.8987, -1.291, -0.06], ["Se", 0.0, 0.6013, 1.291, 0.06], ["Se", 0.5, 0.1013, 1.291, -0.06], ["S", 0.2325, 0.1364, -1.839, 0.0], ["S", 0.2675, 0.6364, -1.839, 0.0], ["S", 0.7325, 0.6364, -1.839, 0.0], ["S", 0.7675, 0.1364, -1.839, 0.0], ["S", 0.0, 0.8748, -0.891, -0.05], ["S", 0.5, 0.3748, -0.891, 0.05], ["S", 0.0, 0.1252, 0.891, -0.05], ["S", 0.5, 0.6252, 0.891, 0.05], ["S", 0.2325, 0.8636, 1.839, 0.0], ["S", 0.2675, 0.3636, 1.839, 0.0], ["S", 0.7325, 0.3636, 1.839, 0.0], ["S", 0.7675, 0.8636, 1.839, 0.0]], "relaxed_in": "r²SCAN+rVV10"}, "bulk_crystal": {"cell": {"a": 11.202, "b": 7.388, "c": 6.185, "beta": 90.9}, "sites": [["Cr", "4g", 0, 0.24, 0], ["P", "4i", 0.1979, 0, 0.837], ["Se", "4i", 0.3978, 0, 0.7947], ["S", "4i", 0.1262, 0, 0.1467], ["S", "8j", 0.1347, 0.2312, 0.7042]], "relaxed_in": "r²SCAN+rVV10", "starting_structure": "a calculated one from the Open Quantum Materials Database"}}, "ground_state": {"method": "r²SCAN+rVV10", "program": "dft", "energy_above_hull_meV_per_atom": 0, "magnetic_order": "antiferromagnetic"}, "notes_on_the_results": {"notes": ["Where the edges lie is less sure than the gap, since other valleys may come close.", "In HSE06, by the DFT code, at the same positions and without spin–orbit coupling, the layer's gap is 2.44 eV. The crystal's gap in HSE06 is 2.32 eV.", "The cell given is the layer's magnetic one, with 2 times the area of its chemical cell.", "Another pattern of opposed spins may be lower in the crystal."]}, "run_times": {"this_property": ["r²SCAN+rVV10 single point, 10 runs (24 atoms, spin-polarised): from 9 s to 14 s (both of those: 30 k-points) on 16 vCPUs (AMD EPYC), summing to 1.9 min.", "r²SCAN+rVV10 relaxation in a fixed cell, 4 runs (24 atoms, 6 k-points, spin-polarised, cell with vacuum): from 15 s to 20 s (both of those: 5 steps) on 16 vCPUs (AMD EPYC), summing to 71 s.", "r²SCAN+rVV10 single point with band energies, 2 runs (24 atoms, 6 k-points, spin-polarised, cell with vacuum): 26 s (bands at 12 k-points) and 48 s (bands at 32 k-points) on 16 vCPUs (AMD EPYC).", "HSE06 single point with band energies (24 atoms, 4 k-points, bands at 3 k-points, spin-polarised, cell with vacuum): 62 s on 32 vCPUs (AMD EPYC).", "HSE06 single point with band energies (24 atoms, 18 k-points, bands at 5 k-points, spin-polarised): 52 s on 16 vCPUs (AMD EPYC).", "Together these used 1.9 vCPU-hours."]}}